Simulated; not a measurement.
{"formula": "NaNO2", "space_group": "Imm2", "property": "spin–orbit splittings at the band edges", "method": {"name": "r²SCAN with spin–orbit coupling", "program": "dft", "known_error": "In our tests on 11 semiconductors with no atom heavier than tellurium, r²SCAN's split-off energies were typically 5% under the measured ones (in Carrier and Wei, arXiv:cond-mat/0403409), while its gaps are usually too narrow, and its spin splittings have had only one test against measurement (Sakano et al., arXiv:1205.3005)."}, "notes": ["The bands, and so the gap, were made self-consistent with spin–orbit coupling, with no atom moved.", "Coordinates of k are in the reciprocal axes of the conventional cell.", "The remaining notes are on the crystal's structure and ground state.", "The gap in r²SCAN is typically 20 to 30% too narrow, by our tests."], "values": {"r²SCAN_gap_without_the_coupling_eV": 2.86, "r²SCAN_gap_with_the_coupling_eV": 2.86, "valence_top_at": "near k = (0.49, 0.49, 0.43)", "conduction_bottom_at": "near k = (0.44, 0.01, 0)", "valence_spin_splitting_meV": 0, "conduction_spin_splitting_meV": 1}, "measured": ["Measured: optical gap 3.14 eV (single crystal, 298 K, approximate, optical absorption edge).", "Measured: optical gap 3.14 eV (293.15 K, optical absorption edge).", "Measured: optical gap 3.22 eV (77 K, optical absorption onset)."], "structure": {"cell": {"a": 3.489, "b": 5.388, "c": 5.515}, "sites": [["Na", "2a", 0, 0, 0], ["N", "2a", 0, 0, 0.464], ["O", "4d", 0, 0.196, 0.5876]], "relaxed_in": "r²SCAN", "starting_structure": "a measured one from the Crystallography Open Database"}, "ground_state": {"method": "r²SCAN", "program": "dft", "energy_above_hull_meV_per_atom": 29, "magnetic_order": "none"}, "notes_on_the_results": {"notes": ["Without the coupling, neither edge is a threefold level that lies clear of the other bands, so no split-off energy is given.", "Spins at the valence edge: the band's two branches lie within 1 meV of each other. The edge is a valley away from the k-points at which time reversal makes them meet, so it has no linear coefficient.", "Spins at the conduction edge: the band's two branches lie within 1 meV of each other. The edge is a valley away from the k-points at which time reversal makes them meet, so it has no linear coefficient."]}, "run_times": {"this_property": ["r²SCAN+SOC single point with band energies (4 atoms, 180 k-points, with a search for the band edges over many further k-points): 16 s on 4 vCPUs (AMD EPYC)."]}}